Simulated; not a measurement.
{"formula": "MnRh3Al4", "space_group": "Pmmm", "property": "magnetic moments under pressure", "method": {"name": "r²SCAN, from cells of slightly less and more volume with the shape and atoms relaxed, at 0 K", "program": "dft", "known_error": "In our tests of r²SCAN on three strongly magnetic metals, the net moment's fall with pressure was within 12% of the measured one in two of them, but three times too small in YFe₂, and in 29 crystals whose d ln m/d ln V was 1 or more, another meta-GGA found no magnetic order in half, and typically differed by a factor of two in the rest."}, "notes": ["The remaining notes are on the crystal's structure and ground state.", "r²SCAN can give a metal moments that are too large, or that the real one lacks, and can choose the wrong order."], "caution": "Some of these results are doubtful; see the notes after them.", "values": {"log_moment_slope_with_log_volume": 1.34, "hydrostatic_bulk_modulus_GPa": 172}, "structure": {"cell": {"a": 2.992, "b": 4.22, "c": 8.463}, "sites": [["Mn", "1a", 0, 0, 0], ["Rh", "1c", 0, 0, 0.5], ["Rh", "2r", 0, 0.5, 0.2478], ["Al", "1f", 0.5, 0.5, 0], ["Al", "1h", 0.5, 0.5, 0.5], ["Al", "2s", 0.5, 0, 0.254]], "relaxed_in": "r²SCAN", "starting_structure": "a calculated one from the Alexandria database"}, "ground_state": {"method": "r²SCAN", "program": "dft", "energy_above_hull_meV_per_atom": 39, "magnetic_order": "antiferromagnetic"}, "notes_on_the_results": {"notes": ["With 2% less and more volume (steps of 0.02 in ln V), and the shape and atoms relaxed, in the same magnetic order, the pressure changes by +3.57 and −3.32 GPa, which is a bulk modulus of 172 GPa. Each 1% of volume changes a by 0.37%, b by 0.30% and c by 0.32%.", "The integral of the spin density's size, which is 0.49 μB per atom, changes by −2.87% when squeezed and by +2.48% when stretched, so d ln m/d ln V is 1.34.", "Its elastic constants didn't settle whether the structure is mechanically stable, and these results are for it with its symmetry kept."]}, "run_times": {"this_property": ["r²SCAN relaxation in a fixed cell, 8 runs (16 atoms, 420 k-points, spin-polarised): from 35 s (3 steps) to 63 s (4 steps) on 16 vCPUs (AMD EPYC), summing to 5.5 min."]}}